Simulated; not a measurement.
{"material": "amorphous Si₇₁La₂₁B₈ oxynitride with 67% N", "nominal_atomic_percent": {"B": 3.35, "La": 8.79, "N": 38.96, "O": 19.19, "Si": 29.71}, "how_its_cells_were_made": "The learned potential PET-MAD-S 1.6 cooled 6 melts of about 99 atoms (starting temperature 3900 to 4300 K) at 110 to 120 K/ps, with its pressure corrected to DFT's, to 45% of their starting temperature, and then to 300 K in a few ps. VASP, in r²SCAN+rVV10 without spin, then relaxed each glass's atoms and volume at 0 K. Springs kept the hot anions from pairing. So fast a quench leaves more disorder than a real glass has, and the composition may really crystallise or unmix.", "caution": "Some of these results are doubtful; see the notes after them.", "cell": "Number 3 of 6. One cell's values scatter about the glass's.", "atoms_in_the_cell": {"B": 3, "La": 9, "N": 38, "O": 19, "Si": 29}, "structure": {"method": "A learned potential's quench, last relaxed in r²SCAN+rVV10 by our DFT code.", "cubic_cell_side_angstrom": 10.815, "positions_angstrom": {"B": [[3.29, 10.68, 7.4], [10.58, 2.34, 9.41], [7.41, 3.9, 1.71]], "La": [[9.14, 9.68, 2.4], [10.25, 10.02, 6.05], [7.46, 2.93, 9.81], [5.0, 6.13, 0.87], [2.75, 7.84, 6.62], [3.86, 3.35, 8.66], [10.03, 5.73, 0.5], [10.4, 2.49, 2.8], [4.7, 3.7, 4.36]], "N": [[1.85, 1.61, 1.97], [5.95, 0.35, 4.41], [1.65, 7.07, 2.98], [5.28, 9.97, 10.55], [5.89, 5.53, 9.26], [6.58, 0.98, 8.51], [8.39, 7.82, 5.77], [10.07, 5.39, 6.76], [9.41, 1.61, 9.67], [2.02, 2.38, 7.11], [6.7, 9.57, 2.03], [2.44, 10.45, 0.11], [1.15, 1.79, 9.77], [10.48, 0.48, 1.07], [5.26, 1.98, 10.48], [2.05, 5.81, 5.42], [2.29, 6.11, 0.39], [3.81, 10.05, 6.3], [10.25, 6.01, 4.41], [3.49, 6.0, 8.29], [4.39, 6.18, 4.06], [3.55, 3.85, 0.27], [5.43, 4.32, 6.83], [3.72, 0.73, 8.51], [7.46, 7.8, 8.49], [8.62, 5.36, 9.42], [2.86, 4.59, 2.8], [8.36, 9.72, 10.6], [1.9, 8.1, 9.15], [6.97, 7.38, 0.22], [3.69, 8.21, 1.24], [6.52, 9.68, 6.76], [5.24, 8.8, 4.39], [5.59, 7.11, 6.58], [6.89, 2.89, 4.97], [6.06, 3.96, 1.55], [8.71, 3.83, 1.54], [8.9, 10.07, 7.99]], "O": [[7.65, 5.32, 5.51], [4.48, 2.19, 2.41], [8.13, 3.63, 7.47], [9.76, 7.35, 2.18], [10.49, 3.57, 8.77], [4.06, 10.59, 2.44], [0.92, 8.39, 0.78], [1.81, 10.56, 7.58], [2.92, 1.85, 4.44], [0.11, 10.06, 9.68], [8.14, 0.82, 6.11], [9.9, 7.78, 9.37], [8.54, 0.98, 3.58], [0.7, 3.55, 5.0], [0.84, 5.93, 8.95], [0.41, 7.98, 6.97], [0.49, 1.05, 5.01], [10.68, 8.82, 4.06], [0.71, 4.04, 1.14]], "Si": [[7.26, 6.48, 9.56], [9.67, 0.12, 10.4], [3.89, 9.79, 0.78], [7.4, 1.32, 4.71], [5.16, 5.79, 7.74], [1.53, 2.16, 5.52], [7.11, 8.09, 6.85], [5.28, 7.23, 4.9], [0.49, 5.14, 5.51], [2.17, 7.52, 1.43], [5.35, 10.05, 5.64], [5.25, 0.59, 9.49], [6.76, 9.11, 0.39], [9.0, 6.27, 5.61], [1.39, 9.27, 10.28], [9.39, 4.58, 8.1], [7.51, 0.07, 7.47], [0.37, 7.44, 8.47], [2.67, 5.91, 3.82], [1.96, 1.22, 8.36], [3.17, 1.32, 2.87], [10.8, 7.31, 3.44], [8.65, 8.86, 9.08], [2.29, 4.48, 1.22], [2.37, 6.42, 9.48], [7.04, 3.97, 6.24], [1.3, 0.92, 0.56], [5.6, 10.01, 3.17], [4.79, 2.92, 0.95]]}}, "density": {"method": "The volume that VASP's r²SCAN+rVV10 gave after the learned potential's quench.", "known_error": "It was 4% from the measured density (root mean square) in 45 oxide glasses and dense films.", "g_per_cm3": 3.85}, "thermal_conductivity": {"method": "Calculated by the harmonic theory of Allen and Feldman, in r²SCAN+rVV10 without spin, by our plane-wave PAW DFT code. That relaxed the cell's atoms again at its volume, to 0.003 eV/Å, and found its force constants by perturbation theory, at 500 eV and Γ. They were interpolated to 4×4×4 wavevectors, with the long-ranged forces of the Born charges. A mode's diffusivity sums its couplings to the others by the heat flux, and we gave that sum's delta function a Gaussian's standard deviation of 1.6 meV, which is four spacings of the lower half of the modes. The modes have Bose–Einstein statistics, and the structure is frozen at every temperature. Anharmonicity, the long free paths of sound waves, any electrons' heat and a film's interfaces are left out.", "known_error": "It usually reads low, and it failed its check on films. For about 55 bulk oxide glasses at room temperature, it gave a median 0.8 of the measured value, and 0.65 to 1.1 for eight in ten. About a quarter of those were measured as diffusivities, which we multiplied by our own heat capacities. For 19 oxide and nitride films the median was 0.8 too, but that range was 0.5 to 1.6, and it predicted the changes between one laboratory's films no better than assuming none. In–Zn and In–Ga–Zn oxides read 0.45 to 0.75, and no oxide of Hf or Zr could be checked. Other temperatures are nearly unchecked, and the cold values can be much lower still, as Si₃N₄'s was at 100 K.", "at_300_k_w_per_m_k": 0.812, "along_x_y_and_z_at_300_k_w_per_m_k": [0.817, 0.784, 0.834], "by_temperature_w_per_m_k": {"100 K": 0.338, "150 K": 0.51, "200 K": 0.641, "250 K": 0.738, "300 K": 0.812, "400 K": 0.911, "500 K": 0.971, "600 K": 1.01}}, "dielectric_response": {"method": "Perturbation theory in r²SCAN+rVV10 by our DFT code, on a shifted 2×2×2 mesh, with the ions' part from the harmonic modes at Γ. One soft mode can dominate that part in a cell.", "known_error": "These weren't themselves checked against measurements. In 356 oxide cells both constants were a median 2% above those of a method in VASP, whose static constant erred by about 25% against measured oxides. That one was 1.6 to 1.8 times too high for five of nine films with much La or Zr, and only 0.4 to 0.6 of the four highest measured constants, those of Nb₂O₅, SrTa₂O₆, LaLuO₃ and a bismuth borate.", "electronic_dielectric_constant": 3.99, "static_dielectric_constant": 11.5, "mean_born_charges_e": {"B": 1.85, "La": 4.02, "N": -2.5, "O": -2.16, "Si": 3.25}}, "notes_on_the_results": {"caution": ["In this cell, as last relaxed in r²SCAN+rVV10 by our DFT code, boron has only two neighbours within 2 Å at 1 of 3 sites. The learned potential's fast quench often leaves such atoms, which a real glass needn't have. In r²SCAN+rVV10, cells with them typically have a harmonic mode at 1,800 to 2,100 cm⁻¹, which cells without them lack."]}, "run_times": ["r²SCAN+rVV10 relaxation, perturbation theory with a field and Allen–Feldman sums in our DFT code (98 atoms): 379 s on 16 vCPUs (AMD EPYC)."]}